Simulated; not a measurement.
{"formula": "RbTlCoI4", "space_group": "P2_1/m", "property": "magnetic ground state among collinear orders", "method": {"name": "r²SCAN+U+rVV10 (U = 2.3 eV on Co)", "program": "dft", "known_error": "On oxides and halides with a U in our tests, it told rightly whether a magnet has a net moment or is an antiferromagnet in 158 of 184, missed measured ordered moments by 0.3 μB on average, and gave an order to 10 of 11 that really have none. Its competing phases and elements may have used any of our builds. Put on one zero, their energies agreed within 0.13 meV per atom in nine of ten, but about one magnetic run in fifty ended in another state."}, "notes": ["The moments are spins alone, and a site's is that within a sphere whose radius is about 0.4 of its atom's shortest bond.", "A label such as I1 counts that element's sites, in the structure's order.", "The values with spin–orbit coupling rest on a further run, with no atom moved and the spins started along c. All the others leave it out.", "In our tests on five chlorides and bromides, the gap in r²SCAN with a U was up to 1.5 eV too narrow.", "With spin–orbit coupling a gap in r²SCAN+U+rVV10 is usually too narrow, so it needn't be nearer the real one than the gap without."], "caution": "Some of these results are doubtful; see the notes after them.", "structure": {"cell": {"a": 7.593, "b": 7.928, "c": 9.898, "beta": 109.23}, "sites": [["Rb", "2e", 0.2015, 0.25, 0.0402], ["Tl", "2e", 0.2754, 0.25, 0.5788], ["Co", "2e", 0.7901, 0.25, 0.2159], ["I", "2e", 0.575, 0.25, 0.3723], ["I", "2e", 0.6273, 0.25, 0.9375], ["I", "4f", 0.0185, -0.0047, 0.2863]], "relaxed_in": "r²SCAN+U+rVV10 (U = 2.3 eV on Co)", "starting_structure": "a calculated one from the Alexandria database"}, "values": {"magnetic_order": "antiferromagnetic", "kind_of_order_is_decided_in_this_method": true, "net_moment_μB_per_formula_unit": 0.0, "site_moments_μB": {"Co": [2.57, -2.57], "I1": [0.03, -0.03], "I2": [0.03, -0.03], "I3": [0.04, -0.04]}, "with_spin_orbit": {"sizes_of_spin_moments_μB": {"Co": 2.57}}, "without_it_on_the_same_k_points": {"sizes_of_spin_moments_μB": {"Co": 2.57}}, "list_of_orders": [{"order": "the ground state's order (spins opposed in half of the Co–Co pairs at 6.40 Å, half at 6.76 Å and half at 7.29 Å)", "energy_meV_per_magnetic_atom": -2.6}, {"order": "spins opposed in all of the Co–Co pairs at 6.40 Å, all at 6.76 Å and all at 7.29 Å", "energy_meV_per_magnetic_atom": -1.8}, {"order": "spins opposed in none of the Co–Co pairs at 6.40 Å, all at 6.76 Å and all at 7.29 Å", "energy_meV_per_magnetic_atom": -1.3}, {"order": "spins opposed in none of the Co–Co pairs at 6.40 Å, none at 6.76 Å and all at 7.29 Å", "energy_meV_per_magnetic_atom": -1.2}, {"order": "parallel spins", "energy_meV_per_magnetic_atom": 0}]}, "ground_state": {"method": "r²SCAN+U+rVV10", "program": "dft", "energy_above_hull_meV_per_atom": 7}, "notes_on_the_results": {"notes": ["By their coarse meshes of k-points, the list's energies can be several meV off.", "Spins are opposed in half of the Co–Co pairs at 6.40 Å and in half at 6.76 Å. The spins form alternating (110) layers, 5.3 Å apart. With its spins parallel, the net moment is 3.00 μB per formula unit, which counts the spin outside the spheres too.", "This is the lowest state found from ten collinear starts. The list's distances and energies, per Co, are from rougher runs with fewer k-points, on the structure relaxed from parallel spins. With the full k-points, and relaxed only where that promised a gain, this state lies 2.7 meV per Co below parallel spins. Relaxing this order promised next to no gain, so its structure is the one to which the parallel start relaxed. The list leaves out further states, from −1.0 up.", "The electrons with a U may settle in several states, and this is the lowest that a search found in this cell.", "The ground state's band edges weren't searched for again with spin–orbit coupling, so its gap with that may be too wide."]}}